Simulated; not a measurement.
{"material": "amorphous Ti₄₃Nb₃₈Ge₁₉ oxide", "family": "optical oxide films and glasses", "design": {"base": "Ti", "second": "Nb", "second_percent": 38, "third": "Ge", "third_percent": 19, "fourth": null, "fourth_percent": 0}, "nominal_atomic_percent": {"Ge": 5.96, "Nb": 11.91, "O": 68.65, "Ti": 13.48}, "method": "One cell of this glass, which learned potentials quenched from the melt and DFT then relaxed. One cell's values scatter about the glass's. Springs kept the hot anions from pairing. So fast a quench leaves more disorder than a real glass has, and the composition may really crystallise or unmix. VASP then calculated the cells in r²SCAN+rVV10 at one k-point, without spin. A cell counts as relaxed if no force is over 0.15 eV/Å. A learned potential proposes how the ions follow a strain or a field, and directions in which it slides are pinned. That can leave one cell's modulus a fifth too high. The moduli are Voigt's averages, an upper bound. Neighbours are counted within 1.32 times the cation's usual distance to its three nearest anions, and their means are over the cations. The mean bond length averages each kind of bond's median. The formation energy is from the elements' crystals and molecules, whose runs had their own cutoff and k-meshes, with no correction. The electrons' responses are plain r²SCAN's. The spectrum is of independent electrons on a finer mesh, with the empty bands raised by HSE06's shift. Tauc's line is fitted where α is 30,000 to 200,000 per cm, and no gap is given where it ends well below the cells' lowest transitions. The index is at 633 nm, from ε∞ in a finite field, with that spectrum's dispersion.", "check_against_measurements": {"summary": "Against measurements on dense films and bulk glasses of oxides and oxynitrides, this method's mean error, and its root-mean-square error in a change, were: density 1% low and 5% (45 cases); Young's modulus 18% low and 21% (29 cases); index 1% high and 3% (34 cases); dielectric constant κ 3% low and 37% (76 cases); Tauc gap 13% low and 23% (31 cases, and 1 with no value). Over amorphous materials of all sorts, they were 1% high and 2% for 50 bond lengths, and 1% high and 13% for 53 coordination numbers. No formation energy or thermal conductivity was compared.", "properties": {"density": {"bar": "met", "least_change_taken_as_resolved": "12%"}, "Young's modulus": {"bar": "missed, with an error in a change of 21% (23% among films), against a bar of 11% and 64% for predicting no change", "least_change_taken_as_resolved": "26%"}, "refractive index": {"bar": "missed, with an error in a change of 4.1% among films, against a bar of 3.5% and 19% for predicting no change", "least_change_taken_as_resolved": "7%"}, "dielectric constant κ": {"bar": "missed, with an error in a change of 37% (45% among films), against a bar of 15% and 90% for predicting no change", "least_change_taken_as_resolved": "57%"}, "Tauc gap": {"bar": "missed, with an error in a change of 23%, against a bar of 9% and 39% for predicting no change", "least_change_taken_as_resolved": "26%"}, "mean bond length": {"bar": "missed, with an error in a change of 2.7% among films, against a bar of 2% and 22% for predicting no change", "least_change_taken_as_resolved": "4%"}, "mean coordination number": {"bar": "missed, with an error in a change of 13% (15% among films), against a bar of 10% and 69% for predicting no change", "least_change_taken_as_resolved": "17%"}}}, "atoms_in_the_cell": {"Ge": 6, "Nb": 12, "O": 70, "Ti": 14}, "density_g_per_cm3": 4.291, "youngs_modulus_gpa": 82.475, "mean_coordination": 5.438, "mean_bond_length_angstrom": 1.928, "formation_energy_ev_per_atom": -2.816, "static_dielectric_constant": 27.653, "refractive_index": 2.253, "tauc_gap_ev": 3.991, "bulk_modulus_gpa": 57.525, "shear_modulus_gpa": 32.701, "electronic_dielectric_constant": 4.798, "hse06_gap_between_levels_at_gamma_ev": 3.879, "failures": [], "structure_from_the_learned_potential": {"cubic_cell_side_angstrom": 10.877, "positions_angstrom": {"Ge": [[7.245, 0.861, 6.297], [2.251, 7.229, 4.188], [1.848, 5.435, 9.416], [1.259, 7.205, 1.142], [3.52, 2.045, 7.746], [9.038, 9.656, 2.749]], "Nb": [[0.637, 3.633, 6.63], [6.975, 8.358, 6.386], [2.828, 0.755, 0.242], [7.411, 5.127, 4.491], [4.439, 3.452, 10.448], [7.847, 9.773, 0.041], [9.362, 1.409, 8.366], [3.748, 4.403, 3.66], [9.272, 6.581, 0.157], [7.826, 3.479, 0.045], [2.304, 10.216, 5.277], [1.057, 1.801, 3.498]], "O": [[8.951, 2.234, 10.055], [4.044, 2.272, 0.883], [7.172, 6.618, 5.73], [4.823, 2.139, 6.362], [4.167, 5.24, 2.132], [4.89, 6.714, 10.421], [2.73, 0.481, 7.349], [10.403, 7.549, 1.388], [7.242, 1.879, 7.744], [2.969, 4.619, 10.487], [5.153, 8.116, 7.026], [0.829, 4.578, 8.355], [5.956, 4.48, 0.441], [9.138, 4.71, 0.648], [0.43, 5.024, 5.431], [4.879, 0.422, 8.647], [5.112, 10.87, 3.121], [0.578, 10.252, 6.378], [6.492, 10.262, 6.894], [0.694, 10.719, 4.059], [6.279, 8.893, 10.619], [7.665, 4.52, 9.265], [4.118, 8.774, 9.125], [7.495, 4.271, 6.559], [2.936, 6.379, 8.402], [0.015, 0.516, 8.55], [2.121, 3.453, 3.377], [1.721, 1.072, 1.681], [2.653, 9.094, 6.976], [9.915, 2.956, 7.474], [7.533, 6.772, 0.758], [4.113, 10.371, 0.644], [0.417, 2.278, 5.227], [6.587, 5.612, 2.932], [4.305, 10.44, 5.624], [6.754, 1.369, 4.732], [7.391, 9.282, 2.139], [9.421, 6.219, 9.162], [9.071, 8.427, 10.044], [4.693, 2.746, 3.554], [3.228, 5.928, 4.781], [8.954, 8.929, 6.548], [9.477, 10.195, 1.176], [2.969, 8.83, 4.051], [10.255, 2.185, 2.748], [6.463, 8.803, 4.575], [0.782, 6.157, 10.648], [9.061, 5.969, 4.054], [7.662, 2.514, 1.73], [9.67, 8.704, 4.06], [1.646, 6.521, 2.691], [7.476, 7.545, 8.138], [4.509, 3.477, 8.376], [2.991, 2.051, 9.558], [8.16, 10.726, 9.1], [5.377, 4.553, 5.155], [6.838, 0.444, 0.214], [2.555, 8.153, 0.568], [5.758, 5.592, 7.839], [2.804, 1.052, 4.462], [9.013, 0.626, 6.384], [9.517, 6.411, 6.871], [2.405, 3.12, 6.803], [0.901, 7.648, 5.211], [6.194, 2.522, 10.014], [8.884, 0.189, 3.844], [1.927, 10.464, 9.911], [0.328, 8.511, 8.407], [8.294, 3.457, 4.258], [5.03, 7.873, 1.892]], "Ti": [[4.366, 9.907, 7.41], [4.614, 6.951, 8.572], [9.505, 7.934, 8.248], [6.487, 0.879, 9.319], [4.783, 1.218, 4.475], [5.777, 6.175, 1.283], [4.326, 8.594, 0.077], [10.282, 6.557, 5.259], [1.365, 10.005, 8.233], [5.696, 3.908, 6.828], [8.481, 2.024, 3.238], [5.727, 9.217, 3.016], [9.973, 10.175, 5.325], [7.787, 5.634, 7.892]]}}, "structure_relaxed_by_dft": {"cubic_cell_side_angstrom": 10.893, "positions_angstrom": {"Ge": [[7.263, 0.861, 6.312], [2.246, 7.231, 4.203], [1.833, 5.454, 9.428], [1.247, 7.226, 1.151], [3.552, 2.03, 7.768], [9.096, 9.67, 2.734]], "Nb": [[0.646, 3.621, 6.648], [6.99, 8.369, 6.394], [2.833, 0.765, 0.252], [7.42, 5.137, 4.497], [4.445, 3.474, 10.467], [7.872, 9.774, 0.031], [9.375, 1.413, 8.387], [3.758, 4.408, 3.646], [9.269, 6.592, 0.16], [7.814, 3.477, 0.052], [2.297, 10.23, 5.282], [1.059, 1.811, 3.507]], "O": [[8.952, 2.24, 10.066], [4.044, 2.291, 0.892], [7.173, 6.615, 5.742], [4.84, 2.147, 6.372], [4.167, 5.24, 2.103], [4.888, 6.739, 10.437], [2.733, 0.469, 7.37], [10.399, 7.566, 1.397], [7.287, 1.856, 7.776], [2.96, 4.627, 10.489], [5.174, 8.133, 7.047], [0.814, 4.59, 8.366], [5.98, 4.499, 0.419], [9.119, 4.718, 0.644], [0.447, 5.014, 5.435], [4.896, 0.442, 8.627], [5.134, 10.876, 3.127], [0.591, 10.254, 6.375], [6.513, 10.269, 6.905], [0.687, 10.747, 4.058], [6.275, 8.936, 10.63], [7.678, 4.518, 9.262], [4.12, 8.798, 9.145], [7.451, 4.26, 6.559], [2.922, 6.41, 8.42], [0.02, 0.512, 8.551], [2.129, 3.459, 3.39], [1.728, 1.085, 1.698], [2.662, 9.098, 6.977], [9.93, 2.955, 7.483], [7.524, 6.798, 0.747], [4.135, 10.4, 0.637], [0.425, 2.271, 5.248], [6.588, 5.628, 2.935], [4.316, 10.448, 5.634], [6.771, 1.36, 4.742], [7.441, 9.285, 2.129], [9.444, 6.223, 9.187], [9.083, 8.431, 10.051], [4.703, 2.744, 3.565], [3.25, 5.942, 4.779], [8.97, 8.926, 6.557], [9.518, 10.222, 1.154], [2.94, 8.854, 4.066], [10.26, 2.213, 2.776], [6.501, 8.821, 4.576], [0.774, 6.175, 10.672], [9.074, 5.969, 4.072], [7.668, 2.533, 1.744], [9.7, 8.72, 4.066], [1.634, 6.531, 2.702], [7.502, 7.543, 8.146], [4.508, 3.499, 8.394], [3.025, 2.039, 9.587], [8.177, 10.729, 9.11], [5.352, 4.57, 5.138], [6.898, 0.461, 0.218], [2.553, 8.177, 0.581], [5.752, 5.624, 7.852], [2.808, 1.053, 4.484], [9.037, 0.614, 6.385], [9.519, 6.397, 6.881], [2.408, 3.099, 6.84], [0.897, 7.645, 5.236], [6.187, 2.52, 10.021], [8.897, 0.182, 3.836], [1.932, 10.49, 9.929], [0.325, 8.526, 8.411], [8.291, 3.458, 4.281], [5.051, 7.9, 1.896]], "Ti": [[4.37, 9.919, 7.412], [4.605, 6.979, 8.596], [9.522, 7.922, 8.253], [6.508, 0.873, 9.346], [4.789, 1.211, 4.478], [5.778, 6.19, 1.298], [4.326, 8.623, 0.088], [10.314, 6.529, 5.28], [1.37, 10.024, 8.252], [5.652, 3.959, 6.826], [8.49, 2.026, 3.252], [5.785, 9.234, 3.004], [9.992, 10.19, 5.326], [7.792, 5.634, 7.905]]}}, "run_times": ["melt and quench on the learned potential PET-MAD-S 1.6 (with VASP's single points, to correct its pressure), 6 runs (99 to 102 atoms): 8,133 to 9,886 s each on 4 vCPUs (AMD EPYC).", "r²SCAN+rVV10 relaxation in VASP, 6 runs (99 to 102 atoms): 585 to 2,687 s each on 16 vCPUs (AMD EPYC).", "r²SCAN response to a field in VASP, 4 runs (99 to 102 atoms): 1,960 to 4,934 s each on 16 vCPUs (AMD EPYC, Intel Xeon).", "r²SCAN response to a field in VASP (again, by damped steps, as the Born charges had missed their sum rule) (99 atoms): 5,835 s on 16 vCPUs (AMD EPYC).", "r²SCAN+rVV10 force constants in VASP, 4 runs (99 to 102 atoms): 1,033 to 2,098 s each on 16 vCPUs (AMD EPYC, Intel Xeon).", "r²SCAN+rVV10 elastic constants in VASP, 6 runs (99 to 102 atoms): 2,124 to 3,915 s each on 16 vCPUs (AMD EPYC, Intel Xeon).", "HSE06 levels in VASP, 4 runs (99 to 102 atoms): 323 to 449 s each on 16 vCPUs (AMD EPYC, Intel Xeon).", "r²SCAN optical spectrum in VASP, 4 runs (99 to 102 atoms): 631 to 1,156 s each on 16 vCPUs (AMD EPYC, Intel Xeon)."]}